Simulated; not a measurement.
{"formula": "TlGaPaCl6", "space_group": "P-31c", "property": "Bader charges", "method": {"name": "r²SCAN+rVV10, with Bader's analysis of the density", "program": "our DFT code", "known_error": "In our tests on over 100 crystals, our DFT code's and VASP's mean charges of an element differed by 0.01 e in the median, and by about 0.3 e at most, in perchlorates, where our DFT code's match a calculation with all the electrons."}, "notes": ["A Bader charge is not an oxidation state: in a salt it's usually smaller, and in an alloy it also counts how the atoms share the space.", "Our own script averages the atoms' charges, and gives any maximum of the density on a bond between two like atoms of a non-metal or metalloid to those atoms.", "The values leave out spin–orbit coupling.", "The remaining notes are on the crystal's structure and ground state.", "Few compounds of Pa have been made, so a missing competing phase is likelier than usual.", "A partly filled 5f shell has several states in r²SCAN, and a calculation can end in one that is up to 0.1 eV per atom above the lowest, with another gap and another ranking of the magnetic orders.", "r²SCAN puts the filled 5f levels of protactinium too high and the empty ones too low, so the real gap may be much wider than r²SCAN's, as it was by 1.5 to 2 eV in our tests of three dioxides.", "With spin–orbit coupling a gap in r²SCAN+rVV10 is usually too narrow, so it needn't be nearer the real one than the gap without.", "r²SCAN+rVV10 can choose the wrong magnetic order, or give one to a crystal that really has none."], "caution": "The crystal's structure or ground state is in some doubt; see the notes after the results.", "structure": {"cell": {"a": 7.475, "c": 12.251}, "sites": [["Tl", "2b", 0, 0, 0], ["Ga", "2c", "1/3", "2/3", 0.25], ["Pa", "2d", "2/3", "1/3", 0.25], ["Cl", "12i", 0.0317, 0.3815, 0.6285]], "relaxed_in": "r²SCAN+rVV10", "starting_structure": "a calculated one from the Alexandria database"}, "values": {"mean_charges_e": {"Tl": 0.8, "Ga": 0.77, "Pa": 2.48, "Cl": -0.68}, "mean_basin_volumes_Å3": {"Tl": 33.1, "Ga": 24.0, "Pa": 19.8, "Cl": 35.1}}, "ground_state": {"method": "r²SCAN+rVV10", "program": "our DFT code", "energy_above_hull_meV_per_atom": 78, "magnetic_order": "ferromagnetic", "kind_of_order_is_decided_in_this_method": false}, "notes_on_the_results": {"notes": ["The basins leave out 3% of the cell, where the density is under 0.001 electrons per bohr³.", "The remaining notes are on the crystal's structure and ground state.", "The ground state's moments on protactinium are the spins alone, without the orbital moments that spin–orbit coupling brings. The real moments on protactinium, and their order, may be quite different, or they may vanish.", "The magnetic order is undecided, since the lowest states are too close to rank with confidence. The spins lie 7.5 Å or more apart and hardly couple, so they would be paramagnetic at all but the lowest temperatures."]}, "run_times": {"this_property": ["Our DFT code, r²SCAN+rVV10 single point with Bader charges (18 atoms, 75 k-points, spin-polarised): 30 s on 16 vCPUs (Intel Xeon)."]}}